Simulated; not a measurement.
{"formula": "SiBr4", "space_group": "P2_1/c", "property": "refractive index and optical absorption", "method": {"name": "r²SCAN+rVV10 by independent particles, moved to HSE06's gap, without excitons, local fields, phonons or spin–orbit coupling", "program": "dft", "known_error": "In our tests on three crystals of molecules or rare-gas atoms the refractive index was 6 to 9% too high, partly because their relaxed cells are denser than the measured ones."}, "notes": ["The onsets rest on HSE06's gap, which is too narrow in such crystals, and leave out excitons, which lower a real edge and so take back much of that error, or reverse it. In our two tests, that gap lay 0.3 and 0.4 eV above the measured edge of absorption.", "The remaining notes are on the crystal's structure and ground state.", "In a crystal of molecules, the gap in r²SCAN+rVV10 was typically 35 to 45% narrower than by G₀W₀ in our tests."], "values": {"refractive_index_at_long_wavelengths": 1.8, "electronic_permittivity": 3.24, "refractive_index_at_589_nm": 1.83, "birefringence_at_long_wavelengths": 0.005, "birefringence_at_589_nm": 0.006, "abbe_number": 35, "onset_of_direct_absorption_at_1_per_μm_eV": 5.6, "onset_above_band_gap_eV": 0.25, "onset_of_direct_absorption_at_10_per_μm_eV": 5.79, "direct_absorption_at_589_nm_per_μm": 0, "efficiency_of_an_ideal_solar_cell_0.5_μm_thick_by_direct_absorption_percent": 0.0}, "structure": {"cell": {"a": 9.997, "b": 6.639, "c": 10.096, "beta": 102.11}, "sites": [["Si", "4e", 0.2515, 0.0746, 0.1382], ["Br", "4e", 0.0788, 0.5801, 0.6973], ["Br", "4e", 0.1929, 0.1126, 0.5828], ["Br", "4e", 0.3044, 0.5813, 0.4645], ["Br", "4e", 0.4287, 0.0711, 0.3087]], "relaxed_in": "r²SCAN+rVV10", "starting_structure": "a measured one from the Crystallography Open Database"}, "ground_state": {"method": "r²SCAN+rVV10", "program": "dft", "energy_above_hull_meV_per_atom": 0, "magnetic_order": "none"}, "notes_on_the_results": {"notes": ["Every transition is moved up by 0.75 eV, which makes the least direct gap 5.44 eV, as in HSE06. The band gap in HSE06 is 5.35 eV, and without phonons nothing is absorbed between the two.", "The transition across r²SCAN+rVV10's least direct gap, at Γ, is weak: its Kane energy 2|p|²/m is 0.07 eV, as a mean over polarisations. That is summed over the 3 transitions within about 0.03 eV of the lowest. The first transition at that point whose mean Kane energy is 1 eV or more lies 0.29 eV higher.", "The polarisations' onsets lie close together: their spread, from where one reaches 1 per μm to where all do, is 0.06 eV.", "Up to 12 eV, the mean ε₂, smoothed by 0.1 eV, has peaks of 4.8 at 7.5 eV, 6.8 at 9.0 eV and 7.6 at 10.7 eV."]}, "run_times": {"this_property": ["HSE06 single point with band energies (20 atoms, 12 k-points, bands at 8 k-points): 19 s on 32 vCPUs (AMD EPYC).", "r²SCAN+rVV10 single point with independent-particle optics (20 atoms, 32 k-points, 16-point k-mesh for the optics, 177 bands, k·p interpolation between the k-points): 36 s on 16 vCPUs (AMD EPYC).", "r²SCAN+rVV10 single point with independent-particle optics (20 atoms, 32 k-points, 1 k-point for the optics, 61 empty bands): 16 s on 16 vCPUs (AMD EPYC).", "Together these used 24 vCPU-minutes."]}}